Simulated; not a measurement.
{"formula": "Tb6FeSb2", "space_group": "P-62m", "property": "magnetic ground state among collinear orders", "method": {"name": "r²SCAN+rVV10", "program": "our DFT code", "known_error": "On metals of V to Ni other than oxides and halides in our tests, it told rightly whether a magnet has a net moment or is an antiferromagnet in 82 of 96, made strong magnets' net moments 14% too large on average, and gave moments to 13 of 22 that have no magnetic order. Its competing phases and elements may have used one too. Put on one zero, their energies agreed within 0.13 meV per atom in nine of ten, but about one magnetic run in fifty ended in another state."}, "notes": ["The moments are spins alone, and a site's is that within a sphere whose radius is about 0.4 of its atom's shortest bond.", "A label such as Tb1 counts that element's sites, in the structure's order.", "The values with spin–orbit coupling rest on a further run, with no atom moved and the spins started along c. All the others leave it out. That run, and the one without it on the same k-points, are VASP's in r²SCAN, since our DFT code can't add it with our PAW files that hold 4f electrons in the core. VASP's hold them there too.", "Moments that are too large can reverse the polarisation's sign, as they do in iron.", "Tb is calculated as trivalent, with its 4f electrons held in the core, so their moment and levels are left out. Its PAW file is pslibrary's, regenerated with an added f projector that was set by agreement with VASP.", "r²SCAN puts the magnetic metals Cr, Fe and Co too low in energy beside many of their compounds, so one that has been made can seem unstable, most of all where that element is among its competing phases.", "In our tests, without rVV10, r²SCAN made most magnetic metals' net moments too large, a few by over half. A weak moment can be several times too large, and even a large one may not be real.", "The ground state's values with spin–orbit coupling are our DFT code's without it, plus the changes that VASP finds in r²SCAN, since our DFT code can't add it with our PAW files that hold 4f electrons in the core."], "caution": "Some of these results are doubtful; see the notes after them.", "structure": {"cell": {"a": 8.222, "c": 4.146}, "sites": [["Tb", "3f", 0.405, 0, 0], ["Tb", "3g", 0.7622, 0, 0.5], ["Fe", "1a", 0, 0, 0], ["Sb", "2d", "1/3", "2/3", 0.5]], "relaxed_in": "r²SCAN+rVV10", "starting_structure": "a calculated one from the Materials Project"}, "values": {"magnetic_order_without_4f_moments": "ferrimagnetic", "kind_of_order_is_decided_in_this_method": false, "net_moment_without_4f_moments_μB_per_formula_unit": 0.5, "magnetisation_without_4f_moments_T": 0.024, "site_moments_without_4f_moments_μB": {"Tb1": 0.19, "Tb2": 0.2, "Fe": -2.67}, "spin_polarisation_at_fermi_level_percent_without_4f_moments": -27, "with_spin_orbit": {"sizes_of_spin_moments_without_4f_moments_μB": {"Tb": 0.2, "Fe": 2.66}, "net_spin_moment_without_4f_moments_μB_per_formula_unit": 0.56}, "without_it_on_the_same_k_points": {"sizes_of_spin_moments_without_4f_moments_μB": {"Tb": 0.2, "Fe": 2.67}, "net_spin_moment_without_4f_moments_μB_per_formula_unit": 0.59}, "list_of_orders": [{"order": "parallel spins on Fe", "energy_meV_per_magnetic_atom": 0}, {"order": "spins opposed in none of the Fe–Fe pairs at 4.15 Å and 1/3 at 8.22 Å", "energy_meV_per_magnetic_atom": 7.3}, {"order": "spins opposed in none of the Fe–Fe pairs at 4.15 Å and 2/3 at 8.22 Å", "energy_meV_per_magnetic_atom": 53}, {"order": "spins opposed in all of the Fe–Fe pairs at 4.15 Å and none at 8.22 Å", "energy_meV_per_magnetic_atom": 134}]}, "ground_state": {"method": "r²SCAN+rVV10", "program": "our DFT code", "energy_above_hull_meV_per_atom": 28}, "notes_on_the_results": {"notes": ["By their coarse meshes of k-points, the list's energies can be several meV off.", "The polarisation is averaged over about 0.1 eV, and is negative since it favours the minority spin.", "The magnetic order is undecided, since the lowest states are too close to rank with confidence. One of them has opposed spins and no net moment, and the values are for another. The sites' moments are largely cancelled by an opposed spin that is spread over the other atoms and between them.", "This is the lowest state found from six collinear starts. The list's distances and energies, per Fe, are from rougher runs with fewer k-points, on the structure relaxed from parallel spins. With the two compared states relaxed and with the full k-points, the best other state whose large spins aren't parallel lies 0.6 meV per Fe higher. The best other state turns over less often than the simplest orders do, as with two layers up and two down. Against parallel spins, one of the simplest lies at +54 meV per Fe with the full k-points, and any that had only a rougher run may lie lower. The list leaves out further states, from +136 up.", "Its lanthanide's own metal may have a lower magnetic order or stacking than we have counted, which could raise the energy above the hull slightly."]}}